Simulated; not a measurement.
{"series": "on θ-TaN(0001), with a full layer of NH in the places of the next N: MMe₃ binds at N–H and loses Me as CH₄", "what_changes": "the central atom M", "about": "These values are gathered from the members' own records, and the series may have further members that aren't given here. A pair of members is compared in the methods that have both. The methods disagree on it if two put it in opposite orders, each by more than any stated margin, and it's otherwise too close to tell if one is within that margin. Signs are counted likewise. A percentage is null where the mean size is within the margin. Agreement between methods doesn't show that they're right.", "quantities": [{"quantity": "the barrier from the lowest earlier minimum on the surface to the saddle, in eV", "methods_and_checks": ["Plane-wave PAW DFT on slabs in the DFT code, with no zero-point terms. A learned potential proposed the structures, r²SCAN+rVV10 converged them, and any other method is a single point on those. This sort of step missed our check against measurements. Against 4 measured apparent activation energies, of silanes with silica's OH and of water with Al–CH₃, with zero-point terms added, r²SCAN+rVV10 was off by 0.27 eV on average (31% of their mean size), and too low in 2. On the same structures the error was 0.26 eV (30%) in HSE06-D3(BJ), 0.28 eV (33%) in rev-vdW-DF2, 0.48 eV (56%) in RPBE. Of 5 differences over 0.3 eV between those cases, r²SCAN+rVV10 had the right sign in 3, and was off by 0.45 eV (55%) on average. One reference was measured in supercritical CO₂, and one is our slope through two measured rates. No barrier of a metal precursor, or on a nitride, was checked. As a rough test of energies, one molecule's ligand exchanges in r²SCAN+rVV10 released this share of a whole cycle's measured heat, which includes the film's condensation: 72% for Al₂O₃. RPBE has no dispersion term, so can put a state that dispersion binds, as it does a large adsorbed molecule, far too high. The methods' agreement is therefore also counted without it."], "members": [{"member": "Al (monomer)", "note": "Its own record lists a doubt.", "r²SCAN+rVV10": 0.65, "rev-vdW-DF2": 0.61, "RPBE": 0.75}, {"member": "In", "note": "Its own record lists a doubt.", "r²SCAN+rVV10": 0.9, "rev-vdW-DF2": 0.95, "RPBE": 1.23}], "agreement": {"margin": 0.03, "all methods but RPBE": {"on_each_member's_sign": {"agree": 2, "disagree": 0}, "on_each_pair's_order": {"agree": 1, "disagree": 0}}, "all methods": {"on_each_member's_sign": {"agree": 2, "disagree": 0}, "on_each_pair's_order": {"agree": 1, "disagree": 0}}, "rev-vdW-DF2 against r²SCAN+rVV10": {"on_each_member's_sign": {"agree": 2, "disagree": 0}, "on_each_pair's_order": {"agree": 1, "disagree": 0}, "mean_difference": 0.005, "mean_absolute_difference_as_percent_of_the_mean_size": 5.8, "mean_absolute_difference_in_changes_between_members_as_percent_of_their_mean_size": 36.0}, "RPBE against r²SCAN+rVV10": {"on_each_member's_sign": {"agree": 2, "disagree": 0}, "on_each_pair's_order": {"agree": 1, "disagree": 0}, "mean_difference": 0.215, "mean_absolute_difference_as_percent_of_the_mean_size": 27.7, "mean_absolute_difference_in_changes_between_members_as_percent_of_their_mean_size": 92.0}}}, {"quantity": "the largest rise on the whole way from the reactants to the products, any desorption included, in eV", "methods_and_checks": ["Plane-wave PAW DFT on slabs in the DFT code, with no zero-point terms. A learned potential proposed the structures, r²SCAN+rVV10 converged them, and any other method is a single point on those. This sort of step missed our check against measurements. Against 4 measured apparent activation energies, of silanes with silica's OH and of water with Al–CH₃, with zero-point terms added, r²SCAN+rVV10 was off by 0.27 eV on average (31% of their mean size), and too low in 2. On the same structures the error was 0.26 eV (30%) in HSE06-D3(BJ), 0.28 eV (33%) in rev-vdW-DF2, 0.48 eV (56%) in RPBE. Of 5 differences over 0.3 eV between those cases, r²SCAN+rVV10 had the right sign in 3, and was off by 0.45 eV (55%) on average. One reference was measured in supercritical CO₂, and one is our slope through two measured rates. No barrier of a metal precursor, or on a nitride, was checked. As a rough test of energies, one molecule's ligand exchanges in r²SCAN+rVV10 released this share of a whole cycle's measured heat, which includes the film's condensation: 72% for Al₂O₃. RPBE has no dispersion term, so can put a state that dispersion binds, as it does a large adsorbed molecule, far too high. The methods' agreement is therefore also counted without it."], "members": [{"member": "Al (monomer)", "note": "Its own record lists a doubt.", "r²SCAN+rVV10": 0.65, "rev-vdW-DF2": 0.61, "RPBE": 1.21}, {"member": "In", "note": "Its own record lists a doubt.", "r²SCAN+rVV10": 0.9, "rev-vdW-DF2": 0.95, "RPBE": 1.76}], "agreement": {"margin": 0.03, "all methods but RPBE": {"on_each_member's_sign": {"agree": 2, "disagree": 0}, "on_each_pair's_order": {"agree": 1, "disagree": 0}}, "all methods": {"on_each_member's_sign": {"agree": 2, "disagree": 0}, "on_each_pair's_order": {"agree": 1, "disagree": 0}}, "rev-vdW-DF2 against r²SCAN+rVV10": {"on_each_member's_sign": {"agree": 2, "disagree": 0}, "on_each_pair's_order": {"agree": 1, "disagree": 0}, "mean_difference": 0.005, "mean_absolute_difference_as_percent_of_the_mean_size": 5.8, "mean_absolute_difference_in_changes_between_members_as_percent_of_their_mean_size": 36.0}, "RPBE against r²SCAN+rVV10": {"on_each_member's_sign": {"agree": 2, "disagree": 0}, "on_each_pair's_order": {"agree": 1, "disagree": 0}, "mean_difference": 0.71, "mean_absolute_difference_as_percent_of_the_mean_size": 91.6, "mean_absolute_difference_in_changes_between_members_as_percent_of_their_mean_size": 120.0}}}, {"quantity": "the saddle's energy from the gas, in eV"}, {"quantity": "the adsorption energy, in eV", "methods_and_checks": ["Plane-wave PAW DFT on slabs in the DFT code, with no zero-point terms. A learned potential proposed the structures, r²SCAN+rVV10 converged them, and any other method is a single point on those. This sort of step missed our check against measurements. Against 4 measured apparent activation energies, of silanes with silica's OH and of water with Al–CH₃, with zero-point terms added, r²SCAN+rVV10 was off by 0.27 eV on average (31% of their mean size), and too low in 2. On the same structures the error was 0.26 eV (30%) in HSE06-D3(BJ), 0.28 eV (33%) in rev-vdW-DF2, 0.48 eV (56%) in RPBE. Of 5 differences over 0.3 eV between those cases, r²SCAN+rVV10 had the right sign in 3, and was off by 0.45 eV (55%) on average. One reference was measured in supercritical CO₂, and one is our slope through two measured rates. No barrier of a metal precursor, or on a nitride, was checked. As a rough test of energies, one molecule's ligand exchanges in r²SCAN+rVV10 released this share of a whole cycle's measured heat, which includes the film's condensation: 72% for Al₂O₃. RPBE has no dispersion term, so can put a state that dispersion binds, as it does a large adsorbed molecule, far too high. The methods' agreement is therefore also counted without it."], "members": [{"member": "Al (monomer)", "note": "Its own record lists a doubt.", "r²SCAN+rVV10": -1.01, "rev-vdW-DF2": -0.63}, {"member": "In", "note": "Its own record lists a doubt.", "r²SCAN+rVV10": -0.82, "rev-vdW-DF2": -0.49, "RPBE": 0.53}]}, {"quantity": "the reaction energy, in eV", "methods_and_checks": ["Plane-wave PAW DFT on slabs in the DFT code, with no zero-point terms. A learned potential proposed the structures, r²SCAN+rVV10 converged them, and any other method is a single point on those. This sort of step missed our check against measurements. Against 4 measured apparent activation energies, of silanes with silica's OH and of water with Al–CH₃, with zero-point terms added, r²SCAN+rVV10 was off by 0.27 eV on average (31% of their mean size), and too low in 2. On the same structures the error was 0.26 eV (30%) in HSE06-D3(BJ), 0.28 eV (33%) in rev-vdW-DF2, 0.48 eV (56%) in RPBE. Of 5 differences over 0.3 eV between those cases, r²SCAN+rVV10 had the right sign in 3, and was off by 0.45 eV (55%) on average. One reference was measured in supercritical CO₂, and one is our slope through two measured rates. No barrier of a metal precursor, or on a nitride, was checked. As a rough test of energies, one molecule's ligand exchanges in r²SCAN+rVV10 released this share of a whole cycle's measured heat, which includes the film's condensation: 72% for Al₂O₃. RPBE has no dispersion term, so can put a state that dispersion binds, as it does a large adsorbed molecule, far too high. The methods' agreement is therefore also counted without it."], "members": [{"member": "Al (monomer)", "note": "Its own record lists a doubt.", "r²SCAN+rVV10": -1.93, "rev-vdW-DF2": -1.55, "RPBE": -0.86}, {"member": "In", "note": "Its own record lists a doubt.", "r²SCAN+rVV10": -1.32, "rev-vdW-DF2": -0.98}]}]}